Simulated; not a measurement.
{"formula": "RbInBr3", "space_group": "P-3", "property": "orbital make-up of the electronic states", "method": {"name": "r²SCAN+rVV10, with Löwdin's projections of the states", "program": "our DFT code", "known_error": "In our tests on 61 crystals, our DFT code and VASP agreed within 0.05 eV on a centre and 1 point on a share nine times in ten, but another choice of orbitals often changes a share by 10 to 60% of itself, and typically moves a centre by 0.1 eV, or by 0.3 for an early metal's d and 0.7 for a metal's p."}, "notes": ["Our DFT code projects the states on free atoms' orbitals, made orthogonal by Löwdin's method, and our own script averages over energy, so counts and shares are approximate.", "A shell's centre is the mean energy of the middle 80% of its filled states, over all its element's atoms, and its marks are the means around their 10% and 90% points. Its count includes its share of the bonds, so a formally empty shell has one too.", "Energies are from the valence-band top, and states are counted down to −17 eV. A shell may have gaps between its marks, so its centre is a mean and needn't be a level. Weight in a distant band can pull a mark far out, and the centre too.", "The shares of the highest filled and the lowest empty state are means over any states that are degenerate with them. Those within 0.3 eV can differ, since a flatter band nearby can outweigh that state.", "The rest of the states lies in shells that aren't named, such as most elements' outer s, or in no orbital, as between the atoms. Most metals' empty p shells aren't projected on, so their neighbours' counts and shares take in part of that weight.", "These states are calculated without spin–orbit coupling, which would split Br 4p, In 5p and Rb 4p.", "The remaining notes are on the crystal's structure and ground state.", "The gap of a halide in r²SCAN+rVV10 is typically 25 to 35% too narrow, by our tests."], "caution": "The crystal's structure or ground state is in some doubt; see the notes after the results.", "structure": {"cell": {"a": 8.669, "c": 10.901}, "sites": [["Rb", "2c", 0, 0, 0.227], ["Rb", "2d", "1/3", "2/3", 0.3708], ["In", "2d", "1/3", "2/3", 0.7444], ["In", "2d", "1/3", "2/3", 0.9953], ["Br", "6g", 0.0865, 0.3971, 0.118], ["Br", "6g", 0.1022, 0.3857, 0.624]], "relaxed_in": "r²SCAN+rVV10", "starting_structure": "a calculated one from the Open Quantum Materials Database"}, "values": {"filled_shells": {"Rb 4p": {"electrons_per_atom": 6.0, "centre_eV": -9.45, "lower_mark_eV": -9.6, "upper_mark_eV": -9.3}, "In 5s": {"electrons_per_atom": 1.1, "centre_eV": -4.53, "lower_mark_eV": -9.6, "upper_mark_eV": -0.7}, "In 5p": {"electrons_per_atom": 1.5, "centre_eV": null, "lower_mark_eV": null, "upper_mark_eV": -0.7}, "Br 4p": {"electrons_per_atom": 5.5, "centre_eV": -1.49, "lower_mark_eV": -3.1, "upper_mark_eV": -0.7}}, "shares_within_0.3_eV_of_the_valence_band_top_percent": {"Br 4p": 68, "In 5p": 16, "In 5s": 13, "the rest": 3}, "shares_within_0.3_eV_of_the_conduction_band_bottom_percent": {"In 5s": 54, "Br 4p": 31, "In 5p": 2, "the rest": 13}, "shares_of_the_highest_filled_state_percent": {"Br 4p": 65, "In 5p": 19, "In 5s": 13, "the rest": 3}, "shares_of_the_lowest_empty_state_percent": {"In 5s": 51, "Br 4p": 26, "In 5p": 1, "the rest": 22}}, "ground_state": {"method": "r²SCAN+rVV10", "program": "our DFT code", "energy_above_hull_meV_per_atom": 0, "magnetic_order": "none"}, "notes_on_the_results": {"notes": ["Part of In 5p lies far down, among the s bands, which pull its lower mark down to −14.0 eV, and can pull its centre too, which comes out at −4.43 eV, so neither is given as a value.", "The highest energy at which Rb 4p holds most of the states is −9.28 eV, and the next band begins 3.75 eV above that.", "The remaining notes are on the crystal's structure and ground state.", "Learned potentials relaxed some other structures of this formula and put them higher, and DFT didn't calculate them, so one may still be lower."]}, "run_times": {"this_property": ["Our DFT code, r²SCAN+rVV10 single point with density of states (20 atoms, 48 k-points, 320-point k-mesh for the density of states): 27 s on 16 vCPUs (AMD EPYC)."]}}